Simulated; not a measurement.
{"formula": "Bi4SiTe7", "space_group": "P-3m1", "property": "effective masses", "method": {"name": "r²SCAN+rVV10 without spin–orbit coupling or phonons, as the bare bands' conductivity masses, averaged over each edge's carriers at 300 K", "program": "The DFT code and BoltzTraP2 26.3.1", "known_error": "In our tests on two lead chalcogenides, of whose gaps spin–orbit coupling takes much, masses without it were about four times the measured ones or more."}, "notes": ["A carrier's mass is the harmonic mean over directions.", "The distance to the next band is the least at one k-point, among the states within 0.1 eV of the edge.", "The remaining notes are on the crystal's structure and ground state.", "Without spin–orbit coupling, the gap in r²SCAN+rVV10 of a compound of Pb, Bi or Po can be far wider than the real one, as it is in PbTe and Bi₂Te₃.", "With spin–orbit coupling a gap in r²SCAN+rVV10 is usually too narrow, so it needn't be nearer the real one than the gap without."], "caution": "Some of these results are doubtful; see the notes after them.", "values": {"electron_mass_mₑ": 0.35, "electron_masses_by_direction_mₑ": {"in the ab plane": 0.26, "along c": 1.2}, "electron_density_of_states_mass_mₑ": 1.0, "effective_density_of_conduction_states_at_300_K_per_cm3": 2.5e+19, "conduction_bottom_at": "A", "distance_to_the_next_conduction_band_eV": 0.01, "hole_mass_mₑ": 0.45, "hole_masses_by_direction_mₑ": {"in the ab plane": 0.38, "along c": 0.72}, "hole_density_of_states_mass_mₑ": 0.77, "effective_density_of_valence_states_at_300_K_per_cm3": 1.7e+19, "valence_top_at": "A", "distance_to_the_next_valence_band_eV": 0.07}, "structure": {"cell": {"a": 4.336, "c": 24.426}, "sites": [["Bi", "2d", "1/3", "2/3", 0.1502], ["Bi", "2d", "1/3", "2/3", 0.4154], ["Si", "1a", 0, 0, 0], ["Te", "1b", 0, 0, 0.5], ["Te", "2c", 0, 0, 0.2217], ["Te", "2d", "1/3", "2/3", 0.6559], ["Te", "2d", "1/3", "2/3", 0.936]], "relaxed_in": "r²SCAN+rVV10", "starting_structure": "a calculated one from the Alexandria database"}, "ground_state": {"method": "r²SCAN+rVV10", "program": "dft", "energy_above_hull_meV_per_atom": 76, "magnetic_order": "none"}, "notes_on_the_results": {"notes": ["Spin–orbit coupling, which is left out, takes much of HSE06's gap, so the real masses may be far from these, and even several times lighter.", "With spin–orbit coupling HSE06 leaves little or no gap, so the real crystal may be a semimetal without these band edges."]}, "run_times": {"this_property": ["r²SCAN+rVV10 single point with band energies, 6 runs (12 atoms, 98 k-points): from 8 s (bands at 28 k-points) to 27 s (bands at 320 k-points) on 16 vCPUs, summing to 1.9 min.", "BoltzTraP2, band interpolation and Boltzmann transport (12 atoms, 9 bands, 657 irreducible k-points): 34 s on 4 vCPUs (AMD EPYC).", "Together these used 32 vCPU-minutes."]}}